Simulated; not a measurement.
{"material": "amorphous Ba₀.₅Zr₀.₅O₁.₂₉N₀.₁₄ on 4H-SiC", "family": "amorphous insulators on GaN and silicon carbide", "design": {"channel": "4H-SiC", "host": "Zr", "guest": "Ba", "share": 0.5, "nitrogen": 0.1}, "what": "one periodic stack of amorphous Ba₀.₅Zr₀.₅O₁.₂₉N₀.₁₄ and 4H-SiC(0001), with two interfaces", "formula": "Ba18Zr18C120H24N6O57Si120", "method": "Quenched from the melt with the learned potential PET-MAD, and partly relaxed in r²SCAN with the channel's inner planes held. The barriers use this stack's line-up, HSE06 edges for the channel, and dielectric-dependent PBE0 edges for the vibrating glass. The channel is two mirrored halves, whose backs are capped with hydrogen and face each other across a gap.", "check_against_measurements": {"summary": "Barriers for holes were compared with 18 photoemission values from three groups, mostly of simple oxides on GaN. A change of insulator within one group's values was 0.63 eV off, against 1.03 eV for predicting no change, but among the metal oxides alone it was hardly better than predicting no change. Barriers for electrons failed the same check (1.6 eV off, no better than no change), and oxynitrides, the interface's own dipole and the other properties are unchecked.", "properties": {"barrier for holes": {"bar": "missed, with an error in a change of 0.63 eV, where 0.5 was allowed and predicting no change gives 1.03", "least_change_taken_as_resolved": "0.65 eV"}}, "failed": {"barrier for electrons": "an error in a change of 1.63 eV, against a bar of 0.50 and 1.60 for predicting no change"}}, "known_limit": "Against 12 measured cases on GaN and SiC, ten of this method's conduction edges were within about 0.8 eV, as often high as low. MgO's was about 3 eV too low, and that of an oxide of Al and Ti 1.5 eV too high. So a change in the barrier for electrons between insulators was no better than predicting none.", "caveats": ["By our own rule, a cell is partly crystallised if its cations' strongest Bragg peak is over half a perfect crystal's. Glassy ones have 0.15 to 0.4 of it, and some lie between.", "The hybrid's gaps of these glasses can miss those of real films by about 2 eV either way. Silica's is 9.9 eV against a measured 8.9 (Afanas'ev and Stesmans, 2000), and MgO's barriers on GaN are 2.3 eV for holes and 0.1 for electrons, against a measured 1.2 and 2.8 (Supardan and colleagues, 2019)."], "quench_ps": 13.8, "partly_crystallised": false, "strongest_bragg_peak_of_the_cations": 0.222, "barriers_ev": {"electrons": 1.25, "holes": 0.089}, "r2scan_gap_at_one_k_point_ev": 1.324, "largest_force_left_ev_angstrom": 0.2, "structure_from_learned_potential": {"lattice_angstrom": [[9.228, 5.328, 0.0], [-9.228, 5.328, 0.0], [0.0, 0.0, 49.543]], "sites_fractional": [["Si", 0.0023, 0.5088, 0.5545], ["Si", 0.1685, 0.8399, 0.5541], ["Si", 0.0032, 0.0063, 0.5539], ["Si", 0.1708, 0.3368, 0.5535], ["Si", 0.3346, 0.6726, 0.5532], ["Si", 0.3365, 0.1724, 0.5533], ["Si", 0.5021, 0.5025, 0.5538], ["Si", 0.6662, 0.8366, 0.553], ["Si", 0.4976, 0.0021, 0.5543], ["Si", 0.6733, 0.3385, 0.555], ["Si", 0.837, 0.6753, 0.5548], ["Si", 0.8316, 0.1679, 0.5442], ["C", 0.1675, 0.6718, 0.5409], ["C", 0.3336, 0.0037, 0.5405], ["C", 0.1682, 0.1711, 0.5406], ["C", 0.3348, 0.5036, 0.5407], ["C", 0.5008, 0.8373, 0.5402], ["C", 0.5052, 0.3375, 0.5411], ["C", 0.6684, 0.6703, 0.5412], ["C", 0.8351, 0.0017, 0.5399], ["C", 0.665, 0.1688, 0.5402], ["C", 0.8366, 0.5068, 0.5414], ["C", 0.0024, 0.8396, 0.541], ["C", 0.0012, 0.338, 0.5415], ["Si", 0.1666, 0.6681, 0.5027], ["Si", 0.3329, 0.0, 0.5026], ["Si", 0.1674, 0.1672, 0.5025], ["Si", 0.3341, 0.5006, 0.5026], ["Si", 0.4994, 0.8335, 0.5024], ["Si", 0.5012, 0.3344, 0.5028], ["Si", 0.6666, 0.6666, 0.5028], ["Si", 0.8335, 0.999, 0.5014], ["Si", 0.6649, 0.1668, 0.5016], ["Si", 0.8339, 0.502, 0.503], ["Si", 0.0008, 0.8343, 0.5028], ["Si", 0.0012, 0.3353, 0.5018], ["C", 0.1667, 0.5, 0.4897], ["C", 0.3333, 0.8333, 0.4897], ["C", 0.1667, 1.0, 0.4897], ["C", 0.3333, 0.3333, 0.4897], ["C", 0.5, 0.6667, 0.4897], ["C", 0.5, 0.1667, 0.4897], ["C", 0.6667, 0.5, 0.4897], ["C", 0.8333, 0.8333, 0.4897], ["C", 0.6667, 1.0, 0.4897], ["C", 0.8333, 0.3333, 0.4897], ["C", 0.0, 0.6667, 0.4897], ["C", 0.0, 0.1667, 0.4897], ["Si", 0.1667, 0.5, 0.4515], ["Si", 0.3333, 0.8333, 0.4515], ["Si", 0.1667, 1.0, 0.4515], ["Si", 0.3333, 0.3333, 0.4515], ["Si", 0.5, 0.6667, 0.4515], ["Si", 0.5, 0.1667, 0.4515], ["Si", 0.6667, 0.5, 0.4515], ["Si", 0.8333, 0.8333, 0.4515], ["Si", 0.6667, 1.0, 0.4515], ["Si", 0.8333, 0.3333, 0.4515], ["Si", 0.0, 0.6667, 0.4515], ["Si", 0.0, 0.1667, 0.4515], ["C", 0.1667, 0.6667, 0.4388], ["C", 0.3333, 0.0, 0.4388], ["C", 0.1667, 0.1667, 0.4388], ["C", 0.3333, 0.5, 0.4388], ["C", 0.5, 0.8333, 0.4388], ["C", 0.5, 0.3333, 0.4388], ["C", 0.6667, 0.6667, 0.4388], ["C", 0.8333, 0.0, 0.4388], ["C", 0.6667, 0.1667, 0.4388], ["C", 0.8333, 0.5, 0.4388], ["C", 0.0, 0.8333, 0.4388], ["C", 0.0, 0.3333, 0.4388], ["Si", 0.1667, 0.6667, 0.4007], ["Si", 0.3333, 0.0, 0.4007], ["Si", 0.1667, 0.1667, 0.4007], ["Si", 0.3333, 0.5, 0.4007], ["Si", 0.5, 0.8333, 0.4007], ["Si", 0.5, 0.3333, 0.4007], ["Si", 0.6667, 0.6667, 0.4007], ["Si", 0.8333, 0.0, 0.4007], ["Si", 0.6667, 0.1667, 0.4007], ["Si", 0.8333, 0.5, 0.4007], ["Si", 0.0, 0.8333, 0.4007], ["Si", 0.0, 0.3333, 0.4007], ["C", 1.0, 0.5, 0.3881], ["C", 0.1667, 0.8333, 0.3881], ["C", 0.0, 0.0, 0.3881], ["C", 0.1667, 0.3333, 0.3881], ["C", 0.3333, 0.6667, 0.3881], ["C", 0.3333, 0.1667, 0.3881], ["C", 0.5, 0.5, 0.3881], ["C", 0.6667, 0.8333, 0.3881], ["C", 0.5, 1.0, 0.3881], ["C", 0.6667, 0.3333, 0.3881], ["C", 0.8333, 0.6667, 0.3881], ["C", 0.8333, 0.1667, 0.3881], ["Si", 1.0, 0.5, 0.3499], ["Si", 0.1667, 0.8333, 0.3499], ["Si", 0.0, 0.0, 0.3499], ["Si", 0.1667, 0.3333, 0.3499], ["Si", 0.3333, 0.6667, 0.3499], ["Si", 0.3333, 0.1667, 0.3499], ["Si", 0.5, 0.5, 0.3499], ["Si", 0.6667, 0.8333, 0.3499], ["Si", 0.5, 1.0, 0.3499], ["Si", 0.6667, 0.3333, 0.3499], ["Si", 0.8333, 0.6667, 0.3499], ["Si", 0.8333, 0.1667, 0.3499], ["C", 0.1667, 0.6667, 0.3371], ["C", 0.3333, 0.0, 0.3371], ["C", 0.1667, 0.1667, 0.3371], ["C", 0.3333, 0.5, 0.3371], ["C", 0.5, 0.8333, 0.3371], ["C", 0.5, 0.3333, 0.3371], ["C", 0.6667, 0.6667, 0.3371], ["C", 0.8333, 0.0, 0.3371], ["C", 0.6667, 0.1667, 0.3371], ["C", 0.8333, 0.5, 0.3371], ["C", 0.0, 0.8333, 0.3371], ["C", 0.0, 0.3333, 0.3371], ["H", 0.1667, 0.6667, 0.3155], ["H", 0.3333, 0.0, 0.3155], ["H", 0.1667, 0.1667, 0.3155], ["H", 0.3333, 0.5, 0.3155], ["H", 0.5, 0.8333, 0.3155], ["H", 0.5, 0.3333, 0.3155], ["H", 0.6667, 0.6667, 0.3155], ["H", 0.8333, 0.0, 0.3155], ["H", 0.6667, 0.1667, 0.3155], ["H", 0.8333, 0.5, 0.3155], ["H", 0.0, 0.8333, 0.3155], ["H", 0.0, 0.3333, 0.3155], ["Si", 0.0005, 0.5036, 0.998], ["Si", 0.1646, 0.8317, 0.9982], ["Si", 0.9901, 0.9917, 0.9986], ["Si", 0.1645, 0.3315, 0.007], ["Si", 0.3277, 0.6629, 0.9981], ["Si", 0.3313, 0.1631, 0.9991], ["Si", 0.5025, 0.4981, 0.9982], ["Si", 0.6612, 0.8345, 0.0003], ["Si", 0.4946, 0.9979, 0.9995], ["Si", 0.6643, 0.3317, 0.9996], ["Si", 0.8332, 0.6652, 0.0088], ["Si", 0.8304, 0.1625, 0.9985], ["C", 0.165, 0.666, 0.0123], ["C", 0.3296, 0.9982, 0.0126], ["C", 0.1616, 0.1613, 0.0115], ["C", 0.3347, 0.4984, 0.012], ["C", 0.494, 0.8303, 0.0124], ["C", 0.4982, 0.3318, 0.0122], ["C", 0.665, 0.6668, 0.0127], ["C", 0.8301, 0.9988, 0.0127], ["C", 0.6658, 0.1658, 0.0121], ["C", 0.8308, 0.4964, 0.0131], ["C", 0.9999, 0.8332, 0.0134], ["C", 0.9971, 0.3325, 0.0119], ["Si", 0.1671, 0.6673, 0.0501], ["Si", 0.3332, 0.9994, 0.0504], ["Si", 0.1658, 0.1651, 0.051], ["Si", 0.3342, 0.5004, 0.051], ["Si", 0.4984, 0.8334, 0.0504], ["Si", 0.4997, 0.3327, 0.0504], ["Si", 0.6657, 0.6668, 0.0515], ["Si", 0.8325, 0.0001, 0.0506], ["Si", 0.666, 0.1659, 0.0504], ["Si", 0.8331, 0.4986, 0.0516], ["Si", 0.0009, 0.8341, 0.0516], ["Si", 0.999, 0.3334, 0.051], ["C", 0.1667, 0.5, 0.0634], ["C", 0.3333, 0.8333, 0.0634], ["C", 0.1667, 1.0, 0.0634], ["C", 0.3333, 0.3333, 0.0634], ["C", 0.5, 0.6667, 0.0634], ["C", 0.5, 0.1667, 0.0634], ["C", 0.6667, 0.5, 0.0634], ["C", 0.8333, 0.8333, 0.0634], ["C", 0.6667, 1.0, 0.0634], ["C", 0.8333, 0.3333, 0.0634], ["C", 0.0, 0.6667, 0.0634], ["C", 0.0, 0.1667, 0.0634], ["Si", 0.1667, 0.5, 0.1016], ["Si", 0.3333, 0.8333, 0.1016], ["Si", 0.1667, 1.0, 0.1016], ["Si", 0.3333, 0.3333, 0.1016], ["Si", 0.5, 0.6667, 0.1016], ["Si", 0.5, 0.1667, 0.1016], ["Si", 0.6667, 0.5, 0.1016], ["Si", 0.8333, 0.8333, 0.1016], ["Si", 0.6667, 1.0, 0.1016], ["Si", 0.8333, 0.3333, 0.1016], ["Si", 0.0, 0.6667, 0.1016], ["Si", 0.0, 0.1667, 0.1016], ["C", 0.1667, 0.6667, 0.1144], ["C", 0.3333, 0.0, 0.1144], ["C", 0.1667, 0.1667, 0.1144], ["C", 0.3333, 0.5, 0.1144], ["C", 0.5, 0.8333, 0.1144], ["C", 0.5, 0.3333, 0.1144], ["C", 0.6667, 0.6667, 0.1144], ["C", 0.8333, 0.0, 0.1144], ["C", 0.6667, 0.1667, 0.1144], ["C", 0.8333, 0.5, 0.1144], ["C", 0.0, 0.8333, 0.1144], ["C", 0.0, 0.3333, 0.1144], ["Si", 0.1667, 0.6667, 0.1525], ["Si", 0.3333, 0.0, 0.1525], ["Si", 0.1667, 0.1667, 0.1525], ["Si", 0.3333, 0.5, 0.1525], ["Si", 0.5, 0.8333, 0.1525], ["Si", 0.5, 0.3333, 0.1525], ["Si", 0.6667, 0.6667, 0.1525], ["Si", 0.8333, 0.0, 0.1525], ["Si", 0.6667, 0.1667, 0.1525], ["Si", 0.8333, 0.5, 0.1525], ["Si", 0.0, 0.8333, 0.1525], ["Si", 0.0, 0.3333, 0.1525], ["C", 1.0, 0.5, 0.1651], ["C", 0.1667, 0.8333, 0.1651], ["C", 0.0, 0.0, 0.1651], ["C", 0.1667, 0.3333, 0.1651], ["C", 0.3333, 0.6667, 0.1651], ["C", 0.3333, 0.1667, 0.1651], ["C", 0.5, 0.5, 0.1651], ["C", 0.6667, 0.8333, 0.1651], ["C", 0.5, 1.0, 0.1651], ["C", 0.6667, 0.3333, 0.1651], ["C", 0.8333, 0.6667, 0.1651], ["C", 0.8333, 0.1667, 0.1651], ["Si", 1.0, 0.5, 0.2033], ["Si", 0.1667, 0.8333, 0.2033], ["Si", 0.0, 0.0, 0.2033], ["Si", 0.1667, 0.3333, 0.2033], ["Si", 0.3333, 0.6667, 0.2033], ["Si", 0.3333, 0.1667, 0.2033], ["Si", 0.5, 0.5, 0.2033], ["Si", 0.6667, 0.8333, 0.2033], ["Si", 0.5, 1.0, 0.2033], ["Si", 0.6667, 0.3333, 0.2033], ["Si", 0.8333, 0.6667, 0.2033], ["Si", 0.8333, 0.1667, 0.2033], ["C", 0.1667, 0.6667, 0.216], ["C", 0.3333, 0.0, 0.216], ["C", 0.1667, 0.1667, 0.216], ["C", 0.3333, 0.5, 0.216], ["C", 0.5, 0.8333, 0.216], ["C", 0.5, 0.3333, 0.216], ["C", 0.6667, 0.6667, 0.216], ["C", 0.8333, 0.0, 0.216], ["C", 0.6667, 0.1667, 0.216], ["C", 0.8333, 0.5, 0.216], ["C", 0.0, 0.8333, 0.216], ["C", 0.0, 0.3333, 0.216], ["H", 0.1667, 0.6667, 0.2376], ["H", 0.3333, 0.0, 0.2376], ["H", 0.1667, 0.1667, 0.2376], ["H", 0.3333, 0.5, 0.2376], ["H", 0.5, 0.8333, 0.2376], ["H", 0.5, 0.3333, 0.2376], ["H", 0.6667, 0.6667, 0.2376], ["H", 0.8333, 0.0, 0.2376], ["H", 0.6667, 0.1667, 0.2376], ["H", 0.8333, 0.5, 0.2376], ["H", 0.0, 0.8333, 0.2376], ["H", 0.0, 0.3333, 0.2376], ["O", 0.9921, 0.0102, 0.5866], ["Ba", 0.3692, 0.5142, 0.928], ["N", 0.3329, 0.6765, 0.5882], ["O", 0.6007, 0.552, 0.7671], ["O", 0.3977, 0.0253, 0.695], ["O", 0.9417, 0.8613, 0.7532], ["O", 0.9149, 0.1045, 0.7642], ["O", 0.863, 0.4725, 0.9085], ["O", 0.3182, 0.6429, 0.966], ["O", 0.6726, 0.0169, 0.6373], ["N", 0.6399, 0.1483, 0.9211], ["O", 0.4601, 0.7998, 0.9159], ["Ba", 0.0251, 0.1128, 0.9247], ["O", 0.4752, 0.3951, 0.8278], ["O", 0.9866, 0.1829, 0.6568], ["N", 0.9792, 0.4949, 0.965], ["O", 0.9971, 0.6913, 0.6347], ["Zr", 0.9931, 0.0695, 0.7308], ["Ba", 0.0774, 0.2001, 0.8069], ["Zr", 0.9771, 0.8653, 0.6159], ["O", 0.4138, 0.53, 0.6864], ["Zr", 0.6161, 0.953, 0.9372], ["O", 0.6893, 0.0136, 0.8142], ["Ba", 0.9145, 0.2351, 0.6098], ["Zr", 0.3329, 0.5163, 0.6086], ["O", 0.2542, 0.8692, 0.7418], ["Ba", 0.7088, 0.8365, 0.7786], ["Zr", 0.5512, 0.0764, 0.6661], ["Zr", 0.7564, 0.2255, 0.826], ["Ba", 0.451, 0.0067, 0.7934], ["Ba", 0.2767, 0.2498, 0.6742], ["O", 0.8388, 0.4266, 0.8486], ["Ba", 0.7842, 0.7182, 0.9431], ["O", 0.4945, 0.4999, 0.5869], ["O", 0.3499, 0.8565, 0.6363], ["O", 0.4908, 0.7705, 0.7469], ["O", 0.9982, 0.5981, 0.7715], ["O", 0.6474, 0.2699, 0.7958], ["O", 0.5372, 0.071, 0.7422], ["O", 0.8379, 0.9467, 0.7045], ["Zr", 0.9549, 0.3969, 0.8794], ["O", 0.0693, 0.277, 0.7176], ["O", 0.0148, 0.5132, 0.5876], ["Ba", 0.6655, 0.6003, 0.7166], ["O", 0.2928, 0.3817, 0.7838], ["O", 0.3324, 0.1643, 0.9667], ["Ba", 0.0564, 0.584, 0.8195], ["O", 0.2604, 0.6898, 0.6989], ["Ba", 0.6761, 0.4854, 0.6219], ["Zr", 0.5005, 0.2021, 0.9402], ["O", 0.4656, 0.3246, 0.7181], ["O", 0.4475, 0.3088, 0.9153], ["O", 0.4952, 0.6723, 0.6328], ["Zr", 0.5317, 0.8667, 0.6106], ["O", 0.7717, 0.9247, 0.9167], ["Zr", 0.8109, 0.0099, 0.6679], ["O", 0.8831, 0.2011, 0.8601], ["O", 0.1698, 0.3426, 0.5865], ["Zr", 0.0346, 0.7438, 0.7453], ["O", 0.3361, 0.1761, 0.5858], ["N", 0.4957, 0.0059, 0.5882], ["O", 0.8506, 0.8711, 0.6445], ["O", 0.7461, 0.1762, 0.6826], ["O", 0.4939, 0.0037, 0.9667], ["O", 0.1671, 0.9996, 0.6346], ["Zr", 0.3781, 0.1299, 0.7327], ["O", 0.831, 0.1597, 0.9655], ["O", 0.5401, 0.8709, 0.6841], ["O", 0.6663, 0.3357, 0.9662], ["Ba", 0.6323, 0.9595, 0.8701], ["N", 0.4933, 0.1964, 0.6428], ["Zr", 0.4331, 0.8724, 0.7216], ["Ba", 0.1281, 0.8441, 0.6796], ["O", 0.6551, 0.8323, 0.9678], ["O", 0.9323, 0.6314, 0.7125], ["Ba", 0.9938, 0.4087, 0.6845], ["Ba", 0.3056, 0.4908, 0.7399], ["Zr", 0.8519, 0.3389, 0.9393], ["O", 0.949, 0.3359, 0.8038], ["O", 0.9753, 0.9695, 0.9667], ["Ba", 0.5817, 0.3506, 0.8683], ["O", 0.5229, 0.5144, 0.9661], ["O", 0.1393, 0.5542, 0.8691], ["O", 0.165, 0.8421, 0.5878], ["O", 0.1508, 0.8323, 0.9664], ["Ba", 0.8242, 0.3026, 0.7575], ["Zr", 0.1518, 0.6706, 0.6153], ["Zr", 0.4778, 0.3749, 0.7896], ["O", 0.6733, 0.8545, 0.5854], ["Ba", 0.1721, 0.6952, 0.9293], ["O", 0.8457, 0.6932, 0.5876], ["Zr", 0.3619, 0.0576, 0.6143], ["Zr", 0.3788, 0.6693, 0.668], ["N", 0.1959, 0.5329, 0.6388], ["O", 0.358, 0.1628, 0.7723], ["O", 0.5677, 0.1286, 0.8489], ["O", 0.1736, 0.0658, 0.716], ["O", 0.0185, 0.338, 0.9173], ["O", 0.6934, 0.3356, 0.5868]]}, "structure_after_r2scan": {"lattice_angstrom": [[9.228, 5.328, 0.0], [-9.228, 5.328, 0.0], [0.0, 0.0, 49.543]], "sites_fractional": [["Si", 0.0014, 0.5046, 0.5545], ["Si", 0.1687, 0.8365, 0.5542], ["Si", 0.0038, 0.0033, 0.5539], ["Si", 0.1706, 0.3331, 0.5532], ["Si", 0.3346, 0.6686, 0.5534], ["Si", 0.3368, 0.1691, 0.5537], ["Si", 0.5027, 0.4994, 0.5535], ["Si", 0.6666, 0.834, 0.5528], ["Si", 0.4986, 0.999, 0.5543], ["Si", 0.6719, 0.3363, 0.5548], ["Si", 0.8368, 0.6718, 0.5545], ["Si", 0.8314, 0.1663, 0.5445], ["C", 0.1676, 0.6688, 0.541], ["C", 0.3341, 0.0012, 0.5407], ["C", 0.1687, 0.1679, 0.5406], ["C", 0.3348, 0.5008, 0.5406], ["C", 0.5008, 0.8343, 0.5402], ["C", 0.5039, 0.3343, 0.5408], ["C", 0.6686, 0.6679, 0.541], ["C", 0.8356, 0.0006, 0.5401], ["C", 0.6653, 0.167, 0.5402], ["C", 0.8362, 0.5038, 0.5413], ["C", 0.0026, 0.8369, 0.541], ["C", 0.0014, 0.3353, 0.5412], ["Si", 0.1666, 0.6676, 0.5028], ["Si", 0.3329, 0.9996, 0.5028], ["Si", 0.1677, 0.1666, 0.5026], ["Si", 0.3342, 0.5002, 0.5026], ["Si", 0.4992, 0.8328, 0.5026], ["Si", 0.5009, 0.3338, 0.5029], ["Si", 0.6665, 0.6661, 0.5028], ["Si", 0.8337, 0.9991, 0.5015], ["Si", 0.665, 0.1664, 0.5017], ["Si", 0.8339, 0.5015, 0.5031], ["Si", 0.001, 0.834, 0.5029], ["Si", 0.001, 0.3347, 0.5018], ["C", 0.1667, 0.5, 0.4897], ["C", 0.3333, 0.8333, 0.4897], ["C", 0.1667, 1.0, 0.4897], ["C", 0.3333, 0.3333, 0.4897], ["C", 0.5, 0.6667, 0.4897], ["C", 0.5, 0.1667, 0.4897], ["C", 0.6667, 0.5, 0.4897], ["C", 0.8333, 0.8333, 0.4897], ["C", 0.6667, 1.0, 0.4897], ["C", 0.8333, 0.3333, 0.4897], ["C", 0.0, 0.6667, 0.4897], ["C", 0.0, 0.1667, 0.4897], ["Si", 0.1667, 0.5, 0.4515], ["Si", 0.3333, 0.8333, 0.4515], ["Si", 0.1667, 1.0, 0.4515], ["Si", 0.3333, 0.3333, 0.4515], ["Si", 0.5, 0.6667, 0.4515], ["Si", 0.5, 0.1667, 0.4515], ["Si", 0.6667, 0.5, 0.4515], ["Si", 0.8333, 0.8333, 0.4515], ["Si", 0.6667, 1.0, 0.4515], ["Si", 0.8333, 0.3333, 0.4515], ["Si", 0.0, 0.6667, 0.4515], ["Si", 0.0, 0.1667, 0.4515], ["C", 0.1667, 0.6667, 0.4388], ["C", 0.3333, 0.0, 0.4388], ["C", 0.1667, 0.1667, 0.4388], ["C", 0.3333, 0.5, 0.4388], ["C", 0.5, 0.8333, 0.4388], ["C", 0.5, 0.3333, 0.4388], ["C", 0.6667, 0.6667, 0.4388], ["C", 0.8333, 0.0, 0.4388], ["C", 0.6667, 0.1667, 0.4388], ["C", 0.8333, 0.5, 0.4388], ["C", 0.0, 0.8333, 0.4388], ["C", 0.0, 0.3333, 0.4388], ["Si", 0.1667, 0.6667, 0.4007], ["Si", 0.3333, 0.0, 0.4007], ["Si", 0.1667, 0.1667, 0.4007], ["Si", 0.3333, 0.5, 0.4007], ["Si", 0.5, 0.8333, 0.4007], ["Si", 0.5, 0.3333, 0.4007], ["Si", 0.6667, 0.6667, 0.4007], ["Si", 0.8333, 0.0, 0.4007], ["Si", 0.6667, 0.1667, 0.4007], ["Si", 0.8333, 0.5, 0.4007], ["Si", 0.0, 0.8333, 0.4007], ["Si", 0.0, 0.3333, 0.4007], ["C", 1.0, 0.5, 0.3881], ["C", 0.1667, 0.8333, 0.3881], ["C", 0.0, 0.0, 0.3881], ["C", 0.1667, 0.3333, 0.3881], ["C", 0.3333, 0.6667, 0.3881], ["C", 0.3333, 0.1667, 0.3881], ["C", 0.5, 0.5, 0.3881], ["C", 0.6667, 0.8333, 0.3881], ["C", 0.5, 1.0, 0.3881], ["C", 0.6667, 0.3333, 0.3881], ["C", 0.8333, 0.6667, 0.3881], ["C", 0.8333, 0.1667, 0.3881], ["Si", 1.0, 0.5, 0.3499], ["Si", 0.1667, 0.8333, 0.3499], ["Si", 0.0, 0.0, 0.3499], ["Si", 0.1667, 0.3333, 0.3499], ["Si", 0.3333, 0.6667, 0.3499], ["Si", 0.3333, 0.1667, 0.3499], ["Si", 0.5, 0.5, 0.3499], ["Si", 0.6667, 0.8333, 0.3499], ["Si", 0.5, 1.0, 0.3499], ["Si", 0.6667, 0.3333, 0.3499], ["Si", 0.8333, 0.6667, 0.3499], ["Si", 0.8333, 0.1667, 0.3499], ["C", 0.1667, 0.6667, 0.3371], ["C", 0.3333, 0.0, 0.3371], ["C", 0.1667, 0.1667, 0.3371], ["C", 0.3333, 0.5, 0.3371], ["C", 0.5, 0.8333, 0.3371], ["C", 0.5, 0.3333, 0.3371], ["C", 0.6667, 0.6667, 0.3371], ["C", 0.8333, 0.0, 0.3371], ["C", 0.6667, 0.1667, 0.3371], ["C", 0.8333, 0.5, 0.3371], ["C", 0.0, 0.8333, 0.3371], ["C", 0.0, 0.3333, 0.3371], ["H", 0.1667, 0.6667, 0.3155], ["H", 0.3333, 0.0, 0.3155], ["H", 0.1667, 0.1667, 0.3155], ["H", 0.3333, 0.5, 0.3155], ["H", 0.5, 0.8333, 0.3155], ["H", 0.5, 0.3333, 0.3155], ["H", 0.6667, 0.6667, 0.3155], ["H", 0.8333, 0.0, 0.3155], ["H", 0.6667, 0.1667, 0.3155], ["H", 0.8333, 0.5, 0.3155], ["H", 0.0, 0.8333, 0.3155], ["H", 0.0, 0.3333, 0.3155], ["Si", 0.9998, 0.5034, 0.9975], ["Si", 0.164, 0.8314, 0.9978], ["Si", 0.9914, 0.9942, 0.9989], ["Si", 0.1649, 0.3324, 0.0067], ["Si", 0.328, 0.6619, 0.998], ["Si", 0.3316, 0.1639, 0.9988], ["Si", 0.5036, 0.4983, 0.9982], ["Si", 0.6623, 0.8351, 0.0004], ["Si", 0.4948, 0.9973, 0.9991], ["Si", 0.6644, 0.331, 0.9994], ["Si", 0.8333, 0.665, 0.0091], ["Si", 0.8303, 0.1622, 0.9985], ["C", 0.1651, 0.6659, 0.0119], ["C", 0.3296, 0.9982, 0.0122], ["C", 0.1626, 0.1625, 0.0117], ["C", 0.3353, 0.4984, 0.0121], ["C", 0.4943, 0.8301, 0.0123], ["C", 0.4987, 0.3316, 0.0121], ["C", 0.6654, 0.6671, 0.0128], ["C", 0.8305, 0.9991, 0.0129], ["C", 0.6654, 0.1651, 0.0119], ["C", 0.8307, 0.4963, 0.013], ["C", 0.9997, 0.8332, 0.0132], ["C", 0.9972, 0.3327, 0.0118], ["Si", 0.1671, 0.6673, 0.0498], ["Si", 0.3333, 0.9992, 0.0501], ["Si", 0.1659, 0.1656, 0.0509], ["Si", 0.3341, 0.5, 0.0509], ["Si", 0.4983, 0.8335, 0.0502], ["Si", 0.4997, 0.3324, 0.0502], ["Si", 0.6658, 0.6667, 0.0515], ["Si", 0.8325, 0.0002, 0.0505], ["Si", 0.6657, 0.1656, 0.0501], ["Si", 0.8331, 0.4986, 0.0515], ["Si", 0.0008, 0.8339, 0.0515], ["Si", 0.9993, 0.3334, 0.0508], ["C", 0.1667, 0.5, 0.0634], ["C", 0.3333, 0.8333, 0.0634], ["C", 0.1667, 1.0, 0.0634], ["C", 0.3333, 0.3333, 0.0634], ["C", 0.5, 0.6667, 0.0634], ["C", 0.5, 0.1667, 0.0634], ["C", 0.6667, 0.5, 0.0634], ["C", 0.8333, 0.8333, 0.0634], ["C", 0.6667, 1.0, 0.0634], ["C", 0.8333, 0.3333, 0.0634], ["C", 0.0, 0.6667, 0.0634], ["C", 0.0, 0.1667, 0.0634], ["Si", 0.1667, 0.5, 0.1016], ["Si", 0.3333, 0.8333, 0.1016], ["Si", 0.1667, 1.0, 0.1016], ["Si", 0.3333, 0.3333, 0.1016], ["Si", 0.5, 0.6667, 0.1016], ["Si", 0.5, 0.1667, 0.1016], ["Si", 0.6667, 0.5, 0.1016], ["Si", 0.8333, 0.8333, 0.1016], ["Si", 0.6667, 1.0, 0.1016], ["Si", 0.8333, 0.3333, 0.1016], ["Si", 0.0, 0.6667, 0.1016], ["Si", 0.0, 0.1667, 0.1016], ["C", 0.1667, 0.6667, 0.1144], ["C", 0.3333, 0.0, 0.1144], ["C", 0.1667, 0.1667, 0.1144], ["C", 0.3333, 0.5, 0.1144], ["C", 0.5, 0.8333, 0.1144], ["C", 0.5, 0.3333, 0.1144], ["C", 0.6667, 0.6667, 0.1144], ["C", 0.8333, 0.0, 0.1144], ["C", 0.6667, 0.1667, 0.1144], ["C", 0.8333, 0.5, 0.1144], ["C", 0.0, 0.8333, 0.1144], ["C", 0.0, 0.3333, 0.1144], ["Si", 0.1667, 0.6667, 0.1525], ["Si", 0.3333, 0.0, 0.1525], ["Si", 0.1667, 0.1667, 0.1525], ["Si", 0.3333, 0.5, 0.1525], ["Si", 0.5, 0.8333, 0.1525], ["Si", 0.5, 0.3333, 0.1525], ["Si", 0.6667, 0.6667, 0.1525], ["Si", 0.8333, 0.0, 0.1525], ["Si", 0.6667, 0.1667, 0.1525], ["Si", 0.8333, 0.5, 0.1525], ["Si", 0.0, 0.8333, 0.1525], ["Si", 0.0, 0.3333, 0.1525], ["C", 1.0, 0.5, 0.1651], ["C", 0.1667, 0.8333, 0.1651], ["C", 0.0, 0.0, 0.1651], ["C", 0.1667, 0.3333, 0.1651], ["C", 0.3333, 0.6667, 0.1651], ["C", 0.3333, 0.1667, 0.1651], ["C", 0.5, 0.5, 0.1651], ["C", 0.6667, 0.8333, 0.1651], ["C", 0.5, 1.0, 0.1651], ["C", 0.6667, 0.3333, 0.1651], ["C", 0.8333, 0.6667, 0.1651], ["C", 0.8333, 0.1667, 0.1651], ["Si", 1.0, 0.5, 0.2033], ["Si", 0.1667, 0.8333, 0.2033], ["Si", 0.0, 0.0, 0.2033], ["Si", 0.1667, 0.3333, 0.2033], ["Si", 0.3333, 0.6667, 0.2033], ["Si", 0.3333, 0.1667, 0.2033], ["Si", 0.5, 0.5, 0.2033], ["Si", 0.6667, 0.8333, 0.2033], ["Si", 0.5, 1.0, 0.2033], ["Si", 0.6667, 0.3333, 0.2033], ["Si", 0.8333, 0.6667, 0.2033], ["Si", 0.8333, 0.1667, 0.2033], ["C", 0.1667, 0.6667, 0.216], ["C", 0.3333, 0.0, 0.216], ["C", 0.1667, 0.1667, 0.216], ["C", 0.3333, 0.5, 0.216], ["C", 0.5, 0.8333, 0.216], ["C", 0.5, 0.3333, 0.216], ["C", 0.6667, 0.6667, 0.216], ["C", 0.8333, 0.0, 0.216], ["C", 0.6667, 0.1667, 0.216], ["C", 0.8333, 0.5, 0.216], ["C", 0.0, 0.8333, 0.216], ["C", 0.0, 0.3333, 0.216], ["H", 0.1667, 0.6667, 0.2376], ["H", 0.3333, 0.0, 0.2376], ["H", 0.1667, 0.1667, 0.2376], ["H", 0.3333, 0.5, 0.2376], ["H", 0.5, 0.8333, 0.2376], ["H", 0.5, 0.3333, 0.2376], ["H", 0.6667, 0.6667, 0.2376], ["H", 0.8333, 0.0, 0.2376], ["H", 0.6667, 0.1667, 0.2376], ["H", 0.8333, 0.5, 0.2376], ["H", 0.0, 0.8333, 0.2376], ["H", 0.0, 0.3333, 0.2376], ["O", 0.9939, 0.0054, 0.5867], ["Ba", 0.3792, 0.5131, 0.927], ["N", 0.3333, 0.6678, 0.5884], ["O", 0.6077, 0.5158, 0.7657], ["O", 0.4038, 0.997, 0.6961], ["O", 0.9348, 0.8054, 0.751], ["O", 0.9163, 0.0508, 0.7647], ["O", 0.878, 0.4618, 0.9059], ["O", 0.3192, 0.638, 0.9661], ["O", 0.6736, 0.0022, 0.6374], ["N", 0.6471, 0.1493, 0.9212], ["O", 0.4727, 0.799, 0.916], ["Ba", 0.0432, 0.1113, 0.924], ["O", 0.5395, 0.4108, 0.828], ["O", 0.9843, 0.159, 0.657], ["N", 0.9784, 0.4962, 0.9644], ["O", 0.998, 0.6809, 0.634], ["Zr", 0.9946, 0.025, 0.7304], ["Ba", 0.0852, 0.1544, 0.8055], ["Zr", 0.981, 0.8564, 0.6155], ["O", 0.4228, 0.5019, 0.685], ["Zr", 0.6266, 0.955, 0.9372], ["O", 0.7062, 0.9884, 0.8156], ["Ba", 0.9171, 0.2156, 0.6106], ["Zr", 0.3332, 0.5044, 0.6084], ["O", 0.2665, 0.8383, 0.7435], ["Ba", 0.7122, 0.7922, 0.78], ["Zr", 0.5542, 0.0582, 0.6664], ["Zr", 0.7726, 0.2037, 0.8254], ["Ba", 0.4665, 0.9746, 0.793], ["Ba", 0.289, 0.2198, 0.6751], ["O", 0.8707, 0.4082, 0.8465], ["Ba", 0.7978, 0.727, 0.9452], ["O", 0.4971, 0.4949, 0.5865], ["O", 0.3546, 0.8517, 0.636], ["O", 0.5023, 0.7385, 0.7469], ["O", 0.0148, 0.5547, 0.7696], ["O", 0.6625, 0.2417, 0.7952], ["O", 0.5477, 0.041, 0.7427], ["O", 0.8453, 0.9102, 0.7028], ["Zr", 0.9765, 0.3793, 0.8789], ["O", 0.0692, 0.2363, 0.72], ["O", 0.014, 0.5054, 0.5875], ["Ba", 0.6852, 0.5778, 0.7164], ["O", 0.3121, 0.3529, 0.7875], ["O", 0.3322, 0.1672, 0.9663], ["Ba", 0.0982, 0.5424, 0.8165], ["O", 0.2725, 0.6639, 0.6996], ["Ba", 0.6804, 0.4854, 0.622], ["Zr", 0.5032, 0.1957, 0.9407], ["O", 0.4629, 0.2923, 0.7199], ["O", 0.45, 0.2972, 0.9147], ["O", 0.4997, 0.6599, 0.6321], ["Zr", 0.5306, 0.8548, 0.6106], ["O", 0.7835, 0.924, 0.9173], ["Zr", 0.8071, 0.9846, 0.668], ["O", 0.9038, 0.1804, 0.862], ["O", 0.1689, 0.3357, 0.5861], ["Zr", 0.0465, 0.7039, 0.7444], ["O", 0.3368, 0.1688, 0.5863], ["N", 0.4977, 0.9971, 0.5882], ["O", 0.8447, 0.8509, 0.6429], ["O", 0.7484, 0.155, 0.6835], ["O", 0.4936, 0.0005, 0.9661], ["O", 0.17, 0.9889, 0.635], ["Zr", 0.3849, 0.0977, 0.7344], ["O", 0.8304, 0.1581, 0.9656], ["O", 0.5508, 0.8481, 0.6839], ["O", 0.6684, 0.3342, 0.966], ["Ba", 0.6499, 0.941, 0.8697], ["N", 0.4967, 0.1828, 0.644], ["Zr", 0.4433, 0.8421, 0.7221], ["Ba", 0.1374, 0.8176, 0.6791], ["O", 0.6583, 0.8329, 0.968], ["O", 0.9469, 0.5963, 0.7111], ["Ba", 0.0077, 0.3813, 0.6858], ["Ba", 0.3244, 0.4489, 0.7411], ["Zr", 0.8565, 0.335, 0.9386], ["O", 0.9633, 0.294, 0.8025], ["O", 0.9799, 0.9759, 0.967], ["Ba", 0.6157, 0.3407, 0.8703], ["O", 0.5281, 0.5157, 0.9662], ["O", 0.1662, 0.5265, 0.8687], ["O", 0.1657, 0.8352, 0.5878], ["O", 0.1467, 0.8304, 0.9659], ["Ba", 0.8371, 0.2566, 0.7557], ["Zr", 0.1527, 0.6588, 0.6149], ["Zr", 0.5032, 0.3507, 0.7911], ["O", 0.6748, 0.8504, 0.5853], ["Ba", 0.1788, 0.6899, 0.9306], ["O", 0.8463, 0.6872, 0.5873], ["Zr", 0.3652, 0.0493, 0.6145], ["Zr", 0.3888, 0.645, 0.6683], ["N", 0.2003, 0.5235, 0.6388], ["O", 0.3708, 0.1316, 0.7744], ["O", 0.5898, 0.1155, 0.8494], ["O", 0.1788, 0.0274, 0.7179], ["O", 0.03, 0.332, 0.9191], ["O", 0.6868, 0.3315, 0.5867]]}, "definitions": "The barrier for holes is the channel's valence edge less the insulator's, and that for electrons is the insulator's conduction edge less the channel's. By our own rule, the glass's valence edge passes over one filled level for every 20 anions, which in oxides usually puts it 0.2 to 0.7 eV under the highest, and with nitrogen can put it further. Its conduction edge passes over up to as many empty levels that are spread over fewer than ten atoms.", "run_times": ["r²SCAN and HSE06 on the channel's crystal (8 atoms): 8 s on 16 vCPUs (Intel Xeon).", "melt, quench and vibrations of the glass with PET-MAD, 6 runs (97 atoms): 1,529 to 1,583 s each on 4 vCPUs (AMD EPYC).", "r²SCAN relaxation of the glass in the DFT code, 6 runs (97 atoms): 245 to 844 s each on 16 vCPUs (AMD EPYC, Intel Xeon).", "levels of the glass in the DFT code, once with HSE06 and twice with dielectric-dependent PBE0, 6 runs (97 atoms): 289 to 445 s each on 16 vCPUs (AMD EPYC).", "melt and quench of the insulator on the channel with PET-MAD, 10 runs (267 atoms): 1,017 to 1,585 s each on 16 vCPUs (AMD EPYC).", "r²SCAN relaxation of the stack in the DFT code, 10 runs (363 atoms): 269 to 613 s each on 16 vCPUs (AMD EPYC, Intel Xeon)."]}